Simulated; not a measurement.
{"formula": "NbNi2Te2Se", "space_group": "P2_1/m", "property": "one free layer's structure and bands, and the energy to peel it off the crystal", "method": {"name": "r²SCAN+rVV10", "program": "dft", "known_error": "In our tests its exfoliation energies lay within the wide scatter of measurements for three crystals and 35% under the one measurement for a fourth, and of gapless layers only graphene has been compared, whose work function it put 0.3 eV too low."}, "notes": ["The layer's values leave out spin–orbit coupling.", "The shortest contact between the crystal's layers is Te–Se.", "The layer was relaxed with about 14 Å of vacuum between its images, keeping its symmetry, and wasn't tested for distortions or unstable vibrations. Its cell is converged to about 0.3% by its stress, with any steps made between relaxations in fixed cells.", "The space group and the ground state are the bulk crystal's, as are the sizes of the errors in the later notes, though their warnings about the method hold for the layer too."], "caution": "Some of these results are doubtful; see the notes after them.", "structure": {"free_layer": {"layer_group_in_its_standard_setting": "p2_1/m11", "cell": {"a": 3.536, "b": 10.716, "gamma": 90.0}, "columns": ["element", "x", "y", "height_Å"], "atoms": [["Ni", 0.75, 0.9657, -0.779], ["Ni", 0.75, 0.5931, -0.029], ["Ni", 0.25, 0.4069, 0.029], ["Ni", 0.25, 0.0343, 0.779], ["Nb", 0.75, 0.2021, -0.2], ["Nb", 0.25, 0.7979, 0.2], ["Te", 0.75, 0.753, -1.907], ["Te", 0.75, 0.4115, -1.745], ["Te", 0.25, 0.5885, 1.745], ["Te", 0.25, 0.247, 1.907], ["Se", 0.25, 0.082, -1.754], ["Se", 0.75, 0.918, 1.754]], "relaxed_in": "r²SCAN+rVV10"}, "bulk_crystal": {"cell": {"a": 7.516, "b": 3.559, "c": 10.044, "beta": 106.19}, "sites": [["Ni", "2e", 0.047, 0.25, 0.4302], ["Ni", "2e", 0.5961, 0.25, 0.0908], ["Nb", "2e", 0.2204, 0.25, 0.6932], ["Te", "2e", 0.5867, 0.25, 0.8319], ["Te", "2e", 0.9483, 0.25, 0.1661], ["Se", "2e", 0.7383, 0.25, 0.4959]], "relaxed_in": "r²SCAN+rVV10", "starting_structure": "a calculated one from the Open Quantum Materials Database"}}, "values": {"exfoliation_energy_meV_per_Å2": 22.7, "exfoliation_energy_meV_per_atom": 72, "exfoliation_energy_from_a_better_stacking_meV_per_Å2": 23.3, "layer_band_gap_eV": 0.0, "layer_states_at_fermi_level_per_eV_per_atom": 0.32, "layer_work_function_eV": 4.83, "layer_magnetic_order": "none", "layer_thickness_between_outermost_nuclei_Å": 3.81, "layer_strain_when_freed_percent": {"least": -0.6, "greatest": -0.2}, "layer_spacing_in_the_crystal_Å": 6.75, "shortest_contact_between_layers_Å": 3.85}, "ground_state": {"method": "r²SCAN+rVV10", "program": "dft", "energy_above_hull_meV_per_atom": 38, "magnetic_order": "none"}, "notes_on_the_results": {"notes": ["By an estimate from runs of rigid layers, the crystal would gain 0.7 meV/Å² by sliding its layers to another stacking."]}, "run_times": {"this_property": ["r²SCAN+rVV10 single point, 13 runs (12 atoms): from 16 s (96 k-points, cell with vacuum) to 90 s (960 k-points) on 16 vCPUs (Intel Xeon), summing to 11 min.", "r²SCAN+rVV10 relaxation in a fixed cell, 4 runs (12 atoms, 96 k-points, cell with vacuum): from 31 s (6 steps) to 43 s (4 steps) on 16 vCPUs (Intel Xeon), summing to 2.3 min.", "r²SCAN+rVV10 single point with band energies (12 atoms, 96 k-points, bands at 130 k-points, cell with vacuum): 29 s on 16 vCPUs (Intel Xeon).", "Together these used 3.6 vCPU-hours."]}}